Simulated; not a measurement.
{"formula": "PbGa2Cl6", "space_group": "C2/c", "property": "relaxed structure and formation energy", "method": {"name": "r²SCAN+rVV10", "program": "dft", "known_error": "On crystals of molecules or chains in our tests, it missed measured formation enthalpies by 0.07 eV per atom and volumes by 3% on average. Its competing phases and elements may have used any of our builds. Put on one zero, their energies agreed within 0.13 meV per atom in nine of ten, but about one magnetic run in fifty ended in another state."}, "notes": ["A learned potential took the relaxation's first steps, and DFT finished it. No distortion of lower symmetry was looked for, except any that an order of spins or orbitals brings, so the crystal may be unstable against one.", "The values with spin–orbit coupling rest on a further run, with no atom moved. All the others leave it out. In our tests on four compounds of Pb, formation energies lay 0.12 eV per atom below measured enthalpies on average without the coupling, and 0.03 below with it.", "The hull is built from a list of measured and predicted phases of these elements, in the same method. Most of those were relaxed by a learned potential and then loosely by DFT, which in a few left the potential's cell as it was.", "Without spin–orbit coupling, which lowers free atoms of Tl, Pb, Bi and Po, the cohesive energy is too high.", "A label such as Cl1 counts that element's sites, in the structure's order.", "The formation energy is relative to fcc Pb, α-Ga and Cl₂ molecules.", "Our list of phases has no other structure of this formula, so none was compared.", "Without spin–orbit coupling, the gap in r²SCAN+rVV10 of a halide of Tl or Pb is typically about 10% too narrow."], "values": {"formation_energy_eV_per_atom": -1.24, "energy_above_hull_meV_per_atom": 87, "cohesive_energy_eV_per_atom": 3.13, "band_gap_eV": 2.79, "gap_is_direct": true, "least_direct_gap_eV": 2.79, "density_g_per_cm3": 3.57, "volume_Å3_per_atom": 28.91, "magnetic_order": "none", "formation_energy_with_spin_orbit_eV_per_atom": -1.209, "band_gap_with_spin_orbit_eV": 2.79, "least_direct_gap_with_spin_orbit_eV": 2.79, "dimensions_of_bonding": 1, "is_polar": false, "nearest_neighbours_Å": {"Ga–Cl": 2.16, "Pb–Cl": 2.69}, "neighbours": {"Pb": "6 Cl (2 at 2.69, 2 at 2.85 and 2 at 3.28 Å)", "Ga": "3 Cl (1 at 2.16 and 2 at 2.32 Å) and 1 Ga at 2.42 Å [GaCl₃, with angles of 103 and 105°]", "Cl1": "2 Pb at 2.69 and 2.85 Å (89° apart)", "Cl2": "2 Ga at 2.32 Å (103° apart)", "Cl3": "1 Ga at 2.16 Å and 1 Pb at 3.28 Å (Ga–Cl–Pb 101°)"}, "shortest_distances_of_other_pairs_Å": {"Pb–Pb": 3.88}, "lowest_mixture_of_other_formulas": [{"formula": "GaCl2", "space_group": "C2/m", "share_of_atoms": 0.667, "formation_energy_eV_per_atom": -1.258, "structure_is_by_analogy": true}, {"formula": "PbCl2", "space_group": "Pnma", "share_of_atoms": 0.333, "formation_energy_eV_per_atom": -1.464, "structure_is_from": "the Materials Project"}], "energy_above_that_mixture_meV_per_atom": 87}, "structure": {"cell": {"a": 13.679, "b": 12.009, "c": 6.421, "beta": 99.31}, "sites": [["Pb", "4e", 0, 0.0904, 0.25], ["Ga", "8f", 0.089, 0.4293, 0.2609], ["Cl", "8f", 0.1183, 0.0747, 0.6566], ["Cl", "8f", 0.164, 0.4245, 0.6121], ["Cl", "8f", 0.1469, 0.2851, 0.1205]], "relaxed_in": "r²SCAN+rVV10", "before_relaxation": {"source": "a calculated one from the Alexandria database", "space_group": "C2/c", "cell": {"a": 14.577, "b": 13.414, "c": 6.699, "beta": 97.07}, "sites": [["Pb", "4e", 0, 0.0834, 0.25], ["Ga", "8f", 0.0843, 0.4215, 0.2619], ["Cl", "8f", 0.1101, 0.0589, 0.6326], ["Cl", "8f", 0.1516, 0.4463, 0.5997], ["Cl", "8f", 0.1525, 0.2882, 0.1739]]}}, "notes_on_the_results": {"notes": ["Through its 6 Cl, Pb shares edges with 2 Pb, and corners with 2 Ga. Through its 3 Cl, Ga shares corners with 1 Pb and 2 Ga (Ga–Cl–Ga 103°).", "The strongest bonds, judged by their lengths, form chains, and the shortest contact between those is Pb–Cl at 3.28 Å.", "The GaCl₂ in the mixture lies 30 meV per atom below a measured form, which is in space group Pnna (COD 2107309).", "No moments survive from a start with parallel spins.", "The band gap is direct, at the zone-boundary point k = (1, 0, 0). Here k is in the reciprocal axes of the conventional cell."]}, "run_times": {"relaxation_and_ground_state": ["The learned potential PET-MAD, first guess at the structure, which DFT may not use (18 atoms): 10 s on 4 vCPUs (Intel Xeon).", "r²SCAN+rVV10 single point (18 atoms, 16 k-points, spin-polarised): 11 s on 16 vCPUs (Intel Xeon).", "r²SCAN+rVV10 single point (18 atoms, 12 k-points): 16 s on 4 vCPUs (Intel Xeon).", "r²SCAN+rVV10 relaxation, 3 runs (18 atoms): from 8 s (24 k-points, 2 steps) to 27 s (16 k-points, 12 steps) on 16 vCPUs (Intel Xeon), summing to 44 s.", "r²SCAN+rVV10 single point with band energies, 3 runs (18 atoms, 24 k-points): from 7 s (bands at 9 k-points) to 13 s (bands at 67 k-points) on 16 vCPUs (Intel Xeon), summing to 28 s.", "r²SCAN+rVV10+SOC single point with band energies (18 atoms, 12 k-points, bands at 10 k-points): 9 s on 16 vCPUs (AMD EPYC).", "Together these used 26 vCPU-minutes."]}}